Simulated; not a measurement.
{"material": "amorphous Al₇₇B₂₃ oxide", "family": "silicate glasses and oxynitrides", "design": {"base": "Al", "second": "B", "second_percent": 23, "third": null, "third_percent": 0, "fourth": null, "fourth_percent": 0, "nitrogen": 0}, "nominal_atomic_percent": {"Al": 30.8, "B": 9.2, "O": 60.0}, "method": "One cell of this glass, which learned potentials quenched from the melt and DFT then relaxed. One cell's values scatter about the glass's. Springs kept the hot anions from pairing. So fast a quench leaves more disorder than a real glass has, and the composition may really crystallise or unmix. VASP then calculated the cells in r²SCAN+rVV10 at one k-point, without spin. A cell counts as relaxed if no force is over 0.15 eV/Å. A learned potential proposes how the ions follow a strain or a field, and directions in which it slides are pinned. That can leave one cell's modulus a fifth too high. The moduli are Voigt's averages, an upper bound. Neighbours are counted within 1.32 times the cation's usual distance to its three nearest anions, and their means are over the cations. The mean bond length averages each kind of bond's median. The formation energy is from the elements' crystals and molecules, whose runs had their own cutoff and k-meshes, with no correction. The electrons' responses are plain r²SCAN's. The spectrum is of independent electrons on a finer mesh, with the empty bands raised by HSE06's shift. Tauc's line is fitted where α is 30,000 to 200,000 per cm, and no gap is given where it ends well below the cells' lowest transitions. The index is at 633 nm, from ε∞ in a finite field, with that spectrum's dispersion.", "check_against_measurements": {"summary": "Against measurements on dense films and bulk glasses of oxides and oxynitrides, this method's mean error, and its root-mean-square error in a change, were: density 1% low and 5% (45 cases); Young's modulus 18% low and 21% (29 cases); index 1% high and 3% (34 cases); dielectric constant κ 3% low and 37% (76 cases); Tauc gap 13% low and 23% (31 cases, and 1 with no value). Over amorphous materials of all sorts, they were 1% high and 2% for 50 bond lengths, and 1% high and 13% for 53 coordination numbers. No formation energy or thermal conductivity was compared.", "properties": {"density": {"bar": "met", "least_change_taken_as_resolved": "12%"}, "Young's modulus": {"bar": "missed, with an error in a change of 21% (23% among films), against a bar of 11% and 64% for predicting no change", "least_change_taken_as_resolved": "26%"}, "refractive index": {"bar": "missed, with an error in a change of 4.1% among films, against a bar of 3.5% and 19% for predicting no change", "least_change_taken_as_resolved": "7%"}, "dielectric constant κ": {"bar": "missed, with an error in a change of 37% (45% among films), against a bar of 15% and 90% for predicting no change", "least_change_taken_as_resolved": "45%"}, "Tauc gap": {"bar": "missed, with an error in a change of 23%, against a bar of 9% and 39% for predicting no change", "least_change_taken_as_resolved": "26%"}, "mean bond length": {"bar": "missed, with an error in a change of 2.7% among films, against a bar of 2% and 22% for predicting no change", "least_change_taken_as_resolved": "4%"}, "mean coordination number": {"bar": "missed, with an error in a change of 13% (15% among films), against a bar of 10% and 69% for predicting no change", "least_change_taken_as_resolved": "17%"}}}, "atoms_in_the_cell": {"Al": 31, "B": 9, "O": 60}, "density_g_per_cm3": 2.829, "youngs_modulus_gpa": 121.06, "mean_coordination": 4.25, "mean_bond_length_angstrom": 1.735, "formation_energy_ev_per_atom": -3.05, "static_dielectric_constant": 6.728, "refractive_index": 1.618, "tauc_gap_ev": 6.006, "bulk_modulus_gpa": 86.807, "shear_modulus_gpa": 47.753, "electronic_dielectric_constant": 2.583, "hse06_gap_between_levels_at_gamma_ev": 5.433, "failures": [], "structure_from_the_learned_potential": {"cubic_cell_side_angstrom": 10.375, "positions_angstrom": {"Al": [[9.272, 4.941, 2.714], [6.009, 9.464, 6.112], [2.868, 6.726, 9.13], [0.864, 8.51, 3.026], [6.353, 3.349, 7.952], [8.857, 8.49, 1.959], [7.588, 3.144, 0.514], [6.907, 0.877, 2.577], [1.746, 9.555, 8.013], [9.707, 2.831, 5.285], [3.036, 8.647, 4.972], [6.623, 7.688, 0.736], [8.62, 0.871, 6.781], [2.6, 2.752, 4.857], [7.162, 7.14, 4.167], [2.528, 1.51, 1.74], [8.676, 9.55, 4.474], [4.61, 8.842, 8.835], [1.17, 2.286, 7.765], [2.198, 3.869, 0.003], [4.006, 1.182, 7.325], [4.461, 0.814, 4.229], [1.852, 5.901, 4.154], [4.351, 5.481, 4.817], [1.587, 9.088, 0.284], [9.664, 5.934, 5.212], [5.119, 2.444, 0.371], [9.077, 9.089, 9.277], [3.397, 4.103, 7.644], [5.574, 6.339, 7.204], [7.356, 4.773, 5.746]], "B": [[1.489, 7.243, 6.749], [0.336, 2.632, 3.057], [8.396, 5.859, 0.74], [6.877, 1.829, 5.333], [7.997, 7.6, 7.12], [1.779, 6.35, 1.376], [5.358, 10.167, 0.618], [5.012, 5.908, 2.069], [8.264, 1.476, 9.063]], "O": [[7.426, 6.308, 10.341], [2.899, 4.461, 4.385], [6.504, 3.158, 5.845], [8.13, 8.808, 0.354], [0.468, 9.37, 9.215], [8.518, 4.486, 1.082], [9.32, 9.84, 6.025], [5.022, 5.186, 3.095], [3.438, 2.787, 0.749], [2.15, 3.311, 6.676], [2.045, 7.208, 0.326], [0.872, 2.454, 4.377], [0.23, 8.942, 1.469], [1.578, 6.686, 7.935], [4.789, 9.947, 7.507], [9.139, 4.377, 5.931], [0.985, 2.331, 1.945], [5.999, 6.158, 5.258], [6.59, 7.963, 7.185], [8.072, 5.54, 3.975], [0.226, 5.317, 3.819], [8.312, 1.763, 5.116], [9.448, 3.172, 3.178], [7.138, 7.682, 2.45], [6.752, 5.043, 7.483], [9.277, 6.518, 1.576], [2.88, 8.831, 9.174], [8.36, 6.88, 5.991], [6.145, 1.392, 4.114], [8.821, 7.834, 8.115], [5.581, 10.254, 1.949], [3.104, 4.922, 9.208], [3.818, 1.651, 5.648], [7.793, 2.305, 8.065], [1.94, 9.423, 3.945], [1.727, 6.945, 2.635], [0.908, 6.636, 5.661], [6.7, 0.73, 6.338], [1.209, 2.967, 9.319], [4.588, 2.747, 7.975], [2.278, 0.82, 7.761], [3.301, 1.73, 3.308], [7.063, 8.818, 4.794], [8.503, 1.797, 10.324], [5.097, 0.801, 10.137], [4.217, 5.244, 6.621], [4.525, 7.117, 8.444], [8.346, 10.261, 2.841], [9.6, 8.193, 3.698], [3.326, 6.944, 4.656], [4.545, 9.545, 4.957], [5.504, 8.916, 10.351], [5.018, 6.643, 1.055], [8.528, 0.226, 8.526], [2.517, 10.342, 1.013], [6.479, 2.359, 1.643], [6.213, 3.492, 9.805], [2.053, 8.541, 6.552], [1.695, 5.027, 1.235], [10.126, 1.946, 6.837]]}}, "structure_relaxed_by_dft": {"cubic_cell_side_angstrom": 10.358, "positions_angstrom": {"Al": [[9.254, 4.929, 2.704], [5.997, 9.446, 6.103], [2.866, 6.716, 9.125], [0.857, 8.515, 3.033], [6.35, 3.351, 7.928], [8.836, 8.49, 1.951], [7.582, 3.144, 0.514], [6.896, 0.892, 2.578], [1.75, 9.542, 8.005], [9.699, 2.825, 5.29], [3.026, 8.638, 4.973], [6.607, 7.668, 0.723], [8.601, 0.87, 6.772], [2.597, 2.743, 4.848], [7.148, 7.128, 4.151], [2.529, 1.495, 1.734], [8.65, 9.537, 4.466], [4.608, 8.827, 8.822], [1.166, 2.284, 7.759], [2.193, 3.865, 0.013], [3.999, 1.18, 7.318], [4.448, 0.807, 4.213], [1.849, 5.889, 4.147], [4.346, 5.476, 4.813], [1.594, 9.07, 0.287], [9.655, 5.925, 5.199], [5.112, 2.454, 0.363], [9.07, 9.071, 9.261], [3.389, 4.1, 7.638], [5.568, 6.332, 7.198], [7.347, 4.776, 5.731]], "B": [[1.488, 7.22, 6.748], [0.324, 2.609, 3.042], [8.396, 5.862, 0.722], [6.862, 1.832, 5.328], [7.993, 7.591, 7.102], [1.763, 6.341, 1.382], [5.338, 10.157, 0.625], [4.995, 5.883, 2.041], [8.25, 1.469, 9.054]], "O": [[7.417, 6.296, 10.305], [2.899, 4.452, 4.379], [6.489, 3.162, 5.847], [8.11, 8.793, 0.346], [0.473, 9.355, 9.205], [8.518, 4.484, 1.069], [9.295, 9.818, 6.015], [5.009, 5.19, 3.088], [3.431, 2.78, 0.75], [2.144, 3.31, 6.668], [2.026, 7.194, 0.325], [0.868, 2.456, 4.37], [0.232, 8.939, 1.471], [1.575, 6.653, 7.931], [4.774, 9.928, 7.493], [9.127, 4.373, 5.92], [0.975, 2.282, 1.936], [5.989, 6.155, 5.249], [6.581, 7.958, 7.173], [8.052, 5.527, 3.96], [0.226, 5.3, 3.806], [8.302, 1.768, 5.107], [9.421, 3.159, 3.158], [7.115, 7.658, 2.437], [6.751, 5.045, 7.471], [9.274, 6.521, 1.565], [2.88, 8.809, 9.162], [8.348, 6.864, 5.971], [6.128, 1.397, 4.109], [8.815, 7.817, 8.101], [5.563, 10.254, 1.96], [3.107, 4.914, 9.205], [3.808, 1.638, 5.641], [7.784, 2.3, 8.049], [1.928, 9.429, 3.957], [1.719, 6.948, 2.641], [0.909, 6.624, 5.648], [6.691, 0.726, 6.332], [1.204, 2.967, 9.311], [4.583, 2.748, 7.958], [2.278, 0.826, 7.762], [3.29, 1.734, 3.303], [7.047, 8.8, 4.783], [8.494, 1.791, 10.317], [5.095, 0.81, 10.116], [4.212, 5.239, 6.615], [4.521, 7.102, 8.433], [8.326, 10.243, 2.832], [9.572, 8.181, 3.689], [3.319, 6.935, 4.655], [4.537, 9.527, 4.949], [5.488, 8.899, 10.344], [5.007, 6.6, 1.012], [8.515, 0.218, 8.513], [2.545, 10.304, 1.023], [6.469, 2.368, 1.64], [6.213, 3.492, 9.781], [2.058, 8.522, 6.552], [1.689, 5.013, 1.249], [10.111, 1.936, 6.833]]}}, "run_times": ["melt and quench on the learned potential PET-MAD-S 1.6 (with VASP's single points, to correct its pressure), 5 runs (100 atoms): 5,990 to 9,045 s each on 4 vCPUs (AMD EPYC).", "r²SCAN+rVV10 relaxation in VASP, 6 runs (100 atoms): 188 to 607 s each on 16 vCPUs (AMD EPYC, Intel Xeon).", "r²SCAN response to a field in VASP, 4 runs (100 atoms): 382 to 872 s each on 16 vCPUs (AMD EPYC, Intel Xeon).", "r²SCAN+rVV10 force constants in VASP, 4 runs (100 atoms): 361 to 614 s each on 16 vCPUs (AMD EPYC, Intel Xeon).", "r²SCAN+rVV10 elastic constants in VASP, 6 runs (100 atoms): 512 to 1,619 s each on 16 vCPUs (AMD EPYC).", "HSE06 levels in VASP, 4 runs (100 atoms): 66 to 149 s each on 16 vCPUs (AMD EPYC, Intel Xeon).", "r²SCAN optical spectrum in VASP, 4 runs (100 atoms): 263 to 579 s each on 16 vCPUs (AMD EPYC).", "melt and quench on the learned potential PET-MAD-S 1.6 (100 atoms): 7,659 s on 4 vCPUs (AMD EPYC)."]}